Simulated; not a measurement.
{"property": "hyperfine couplings of a paramagnetic defect, as ESR and ENDOR would see them", "host": "wurtzite AlN", "formula": "AlN", "defect": "Mg on a site of Al next to an interstitial H", "symbol": "Mg_Al–H_i", "charge": -1, "spin_S": "1/2", "method": "Every coupling is calculated by DFT, and not measured, in the plane-wave PAW program VASP 6.6.1 (a patched build), with the tensors as in Szász, Hornos, Marsman and Gali (Phys. Rev. B 88, 075202). Each is under its method's name: the screened hybrid HSE06; DD-PBE0, an unscreened hybrid with a share of 1/ε∞ = 0.236 of exact exchange (with ε∞ from r²SCAN in our DFT code); the meta-GGA r²SCAN; or the GGA PBEsol. With less exact exchange a trapped carrier tends to spread further. The cell has 160 sites, on r²SCAN's lattice from our DFT code, with the Γ point alone, a cutoff of 405 eV and the PAW files Al_GW, H, Mg_pv and N. The starting structure and the spin came from an earlier search over sites, shapes and spins, in r²SCAN and HSE06 in our DFT code. HSE06 relaxed it at that spin, aiming at forces under 0.05 eV/Å. Each method was then made self-consistent at that one structure and spin, from HSE06's orbitals. To show the one k-point's error, which is probably smaller in the hybrids, PBEsol was also run on a 2×2×2 Monkhorst–Pack mesh. The contact term includes VASP's perturbative term for the core's polarisation at N, which VASP finds with a GGA's potential in every method. It leaves out the frozen core's polarisation at Al and Mg. The calculation is scalar-relativistic, with no spin–orbit coupling, and so has no g shift and no orbital term. It has no vibrations either. Nuclear spins, moments and abundances are from EasySpin's table, after Stone (IAEA INDC(NDS)-0658 and 0650).", "lab_check": "For nuclei other than transition-metal guests' own, the method passed its check against 73 measured couplings of 45 centres: HSE06's median error in a coupling's size was 7%, with 65 within 30%. DD-PBE0's was 7%, r²SCAN's 10% and PBEsol's 19%. HSE06's median error in 16 measured quadrupole couplings' sizes was 8%, and 58 of 71 centres had the point group of their source's model. Signs weren't checked, and many of the measured values were read from abstracts or from others' tables. Another 8 measured centres have no finished calculation.", "known_error": "In tests in HSE06 on a few centres, the largest coupling of the atom with the most spin changed by up to 7% in a cell twice as large (5 centres, in SiC, AlN, Si₃N₄ and HfO₂), by up to 3% with a higher cutoff and finer grids (9 centres), and by under 1% when relaxed further (10). In the first two of those tests, weaker couplings changed by up to 11% and 6%. All of those were at the Γ point. For five more centres in smaller cells of InGaZnO₄, In₂O₃ and ZnO, three of them at a mean-value point, the higher cutoff and finer grids changed none by over 4%. In narrower gaps the spin reaches further, and the errors are larger: for Se⁺ in Si, in PBEsol, 512 sites on a mesh changed the nearest Si's coupling by about 20%, and a weaker one by over a factor of two. Each PAW file was tested on a few small radicals or free ions, against all-electron X2C in PySCF in the same functional, with the coupling's operator by our own code. Each isotope below has VASP's error in a for the worst test with s-like spin, and for the worst with pure p or d spin, whose a comes from polarisation alone, where there was such a test. Those errors are percentages of the all-electron HSE06 value, and a positive one lies on the side away from zero. With p or d spin, much of r²SCAN's and PBEsol's difference from HSE06 in a is this error in the core's treatment, so b and the atoms' spins compare the functionals more fairly. The field gradients weren't tested in that way. Quadrupole couplings of B, Zn, Ga, Ge and In may be somewhat off. Searching 61 defects again, with three times the random moves, found a lower state at 7 of their 183 stable charges (4%).", "definitions": "Couplings are for H = S·A·I, with the state's whole spin S, and include the sign of the isotope's magnetic moment. The isotropic part a is the contact term. The axial part b is half of the dipolar principal value of largest size, so an axial tensor has a + 2b along its axis and a − b across it. At g = 2, 28.0 MHz splits a line by 1 mT. Vzz is the electric field gradient's principal value of largest size, and η is |Vxx − Vyy|/|Vzz|. In the methods other than HSE06, b and Vzz are from the principal values whose axes lie nearest to HSE06's. An atom's spin is the net spin, in electrons, of all the space that is nearer to it than to any other atom, so a vacancy's is shared among its neighbours. The parts by angular momentum are those within its PAW sphere, which misses much of a diffuse orbital and can take in some of a neighbour's. Places are in Å from the defect's middle. They and the axes are in the Cartesian frame of the primitive cell below. A small v is a vacancy.", "notes": ["In the search this charge was never the lowest, at any Fermi level in the gap, so it would be seen only out of equilibrium, as after light or irradiation.", "The quadrupole coupling of Al may be somewhat too small, through its PAW file."], "structure_in_HSE06": {"in_words": "One H lies between the sites, with 3 Al at 1.97 to 2.06 Å, 4 N at 2.07 to 2.32 Å and 1 Mg at 2.32 Å. One Mg lies on a 4-fold site of Al, with 4 N at 2.02 to 2.05 Å and 1 H at 2.32 Å. Those two atoms are 2.32 Å apart.", "atoms_as_element_x_y_z_spin": ["H 0.74 -0.43 -0.78 0.53", "Mg -0.74 0.43 0.78 0.00", "Al -0.72 -1.37 -1.70 0.00", "Al 0.83 1.31 -1.70 0.00", "N -2.40 1.39 0.15 0.00", "N 0.94 1.41 0.17 0.09", "N -0.75 -1.52 0.17 0.09", "N -0.74 0.43 2.83 0.00", "Al 2.34 -1.35 -1.70 0.01", "N 2.39 -1.38 0.22 0.05", "N -0.77 0.44 -2.31 0.05", "N 2.39 0.43 -2.33 0.04", "N 0.82 -2.29 -2.33 0.04", "Al 2.39 0.44 0.79 0.00", "Al 0.81 -2.29 0.79 0.00"]}, "spin_on_all_atoms_by_element": {"HSE06": {"Al": 0.08, "H": 0.53, "Mg": 0.0, "N": 0.4}, "DD-PBE0": {"Al": 0.08, "H": 0.53, "Mg": 0.0, "N": 0.4}, "r²SCAN": {"Al": 0.08, "H": 0.51, "Mg": 0.0, "N": 0.41}, "PBEsol": {"Al": 0.11, "H": 0.47, "Mg": 0.0, "N": 0.42}, "PBEsol on the mesh": {"Al": 0.1, "H": 0.47, "Mg": 0.0, "N": 0.43}}, "isotopes": {"¹H": {"I": "1/2", "γ/2π_MHz/T": 42.577, "natural_abundance_percent": 99.9885, "tests_on_radicals": {"with s-like spin": {"all_electron_a_in_HSE06_MHz": 1440, "VASP's_error_percent": {"HSE06": 0, "r²SCAN": 1, "PBEsol": 0}}}}, "²⁵Mg": {"I": "5/2", "γ/2π_MHz/T": -2.608, "Q_barn": 0.199, "natural_abundance_percent": 10.0, "tests_on_radicals": {"with s-like spin": {"all_electron_a_in_HSE06_MHz": -177, "VASP's_error_percent": {"HSE06": 0, "r²SCAN": -6, "PBEsol": 0}}, "VASP's_error_in_b_in_HSE06_percent": 1}}, "²⁷Al": {"I": "5/2", "γ/2π_MHz/T": 11.103, "Q_barn": 0.1466, "natural_abundance_percent": 100.0, "tests_on_radicals": {"with s-like spin": {"all_electron_a_in_HSE06_MHz": 640, "VASP's_error_percent": {"HSE06": -1, "r²SCAN": -5, "PBEsol": 0}}, "with pure p spin": {"all_electron_a_in_HSE06_MHz": -118, "VASP's_error_percent": {"HSE06": 4, "r²SCAN": 11, "PBEsol": -4}}, "VASP's_error_in_b_in_HSE06_percent": 0}}, "¹⁴N": {"I": "1", "γ/2π_MHz/T": 3.078, "Q_barn": 0.02044, "natural_abundance_percent": 99.632, "tests_on_radicals": {"with s-like spin": {"all_electron_a_in_HSE06_MHz": 127, "VASP's_error_percent": {"HSE06": 2, "r²SCAN": 13, "PBEsol": 5}}, "with pure p spin": {"all_electron_a_in_HSE06_MHz": 26.2, "VASP's_error_percent": {"HSE06": 6, "r²SCAN": 67, "PBEsol": 22}}, "VASP's_error_in_b_in_HSE06_percent": 3}}}, "about_the_shells": "No symmetry was imposed on the runs. The approximate point group has those of the crystal's operations that keep the nearby atoms within 0.07 Å (0.2 Å in a flexible network, if its bonds match), and the main spins and their couplings within 15%, in HSE06 or on a mesh if one was run. Spins and tensors are averaged over it, since the supercell and its k-point often have less symmetry than the defect. Where they split like nuclei by more than that, the group found is too low. A shell is the nuclei of one element that lie about as far from the defect's middle and whose principal values match within about 5% of the largest, by symmetry or by chance. Its values are their mean, and its place, neighbours and axis are those of one of them. Only the defect's own atoms, those with the most spin and the most strongly coupled are given, and none that lies nearly as close to the defect's image in the next cell. The values are for one frozen structure, whose spin can be gathered on fewer atoms than ESR finds. A real centre that hops or tunnels between like distortions shows their average, and one on another of the host's sites may differ.", "approximate_point_group": "Cs", "shells": [{"nucleus": "¹H", "count": 1, "role": "the defect's own and the one with the most spin in HSE06", "place_Å": "0.74 -0.43 -0.78", "neighbours": "3 Al at 1.97 to 2.06 Å and 3 N at 2.07 to 2.14 Å", "spin_on_each_atom": {"HSE06": 0.529, "DD-PBE0": 0.527, "r²SCAN": 0.511, "PBEsol": 0.474, "PBEsol on the mesh": 0.473}, "spin_in_its_sphere_in_HSE06": {"s": 0.29, "p": 0.002}, "isotropic_a_MHz": {"HSE06": 1112, "DD-PBE0": 1110, "r²SCAN": 1116, "PBEsol": 961, "PBEsol on the mesh": 961}, "axial_b_MHz": {"HSE06": 1.4, "DD-PBE0": 1.4, "r²SCAN": 1.54, "PBEsol": 1.09, "PBEsol on the mesh": 1.09}, "principal_values_in_HSE06_MHz": [1115, 1112, 1110]}, {"nucleus": "²⁵Mg", "count": 1, "role": "the defect's own", "place_Å": "-0.74 0.43 0.78", "from_the_nearest_atom_with_the_most_spin_Å": 2.32, "neighbours": "4 N at 2.02 to 2.05 Å", "spin_on_each_atom": {"HSE06": -0.002, "DD-PBE0": -0.002, "r²SCAN": -0.002, "PBEsol": 0.0, "PBEsol on the mesh": 0.0}, "spin_in_its_sphere_in_HSE06": {"p": -0.001}, "isotropic_a_MHz": {"HSE06": -0.19, "DD-PBE0": -0.23, "r²SCAN": -0.57, "PBEsol": -0.95, "PBEsol on the mesh": -0.93}, "axial_b_MHz": {"HSE06": -0.18, "DD-PBE0": -0.18, "r²SCAN": -0.17, "PBEsol": -0.22, "PBEsol on the mesh": -0.22}, "principal_values_in_HSE06_MHz": [-0.55, -0.04, 0.01], "axis_of_b_in_HSE06": "0.69 -0.40 -0.61", "quadrupole_coupling_eQVzz/h_MHz": {"HSE06": 2.31, "DD-PBE0": 2.3, "r²SCAN": 2.41, "PBEsol": 2.24, "PBEsol on the mesh": 2.25}, "η_in_HSE06": 0.41}, {"nucleus": "²⁷Al", "count": 2, "place_Å": "0.83 3.14 0.79", "from_the_nearest_atom_with_the_most_spin_Å": 3.9, "neighbours": "4 N at 1.84 to 1.91 Å", "spin_on_each_atom": {"HSE06": 0.015, "DD-PBE0": 0.016, "r²SCAN": 0.017, "PBEsol": 0.017, "PBEsol on the mesh": 0.016}, "spin_in_its_sphere_in_HSE06": {"s": 0.005, "p": 0.008, "d": 0.002}, "isotropic_a_MHz": {"HSE06": 41.8, "DD-PBE0": 42.3, "r²SCAN": 45.4, "PBEsol": 46.3, "PBEsol on the mesh": 41.4}, "axial_b_MHz": {"HSE06": 3.84, "DD-PBE0": 3.86, "r²SCAN": 4.02, "PBEsol": 3.92, "PBEsol on the mesh": 3.99}, "principal_values_in_HSE06_MHz": [49.4, 38.0, 37.9], "axis_of_b_in_HSE06": "-0.11 0.95 0.29", "quadrupole_coupling_eQVzz/h_MHz": {"HSE06": -3.81, "DD-PBE0": -3.81, "r²SCAN": -3.65, "PBEsol": -3.63, "PBEsol on the mesh": -3.64}, "η_in_HSE06": 0.6}, {"nucleus": "²⁷Al", "count": 1, "place_Å": "3.93 -2.27 0.79", "from_the_nearest_atom_with_the_most_spin_Å": 4.0, "neighbours": "4 N at 1.87 to 1.90 Å", "spin_on_each_atom": {"HSE06": 0.01, "DD-PBE0": 0.01, "r²SCAN": 0.01, "PBEsol": 0.011, "PBEsol on the mesh": 0.01}, "spin_in_its_sphere_in_HSE06": {"s": 0.003, "p": 0.005, "d": 0.001}, "isotropic_a_MHz": {"HSE06": 26.5, "DD-PBE0": 26.8, "r²SCAN": 28.4, "PBEsol": 30.6, "PBEsol on the mesh": 24.4}, "axial_b_MHz": {"HSE06": 2.3, "DD-PBE0": 2.31, "r²SCAN": 2.34, "PBEsol": 2.36, "PBEsol on the mesh": 2.43}, "principal_values_in_HSE06_MHz": [31.1, 24.2, 24.2], "axis_of_b_in_HSE06": "0.84 -0.49 0.22", "quadrupole_coupling_eQVzz/h_MHz": {"HSE06": 1.96, "DD-PBE0": 1.96, "r²SCAN": 1.95, "PBEsol": 1.9, "PBEsol on the mesh": 1.89}, "η_in_HSE06": 0.49}, {"nucleus": "¹⁴N", "count": 2, "place_Å": "-0.75 -1.52 0.17", "from_the_nearest_atom_with_the_most_spin_Å": 2.07, "neighbours": "3 Al at 1.84 to 1.87 Å, 1 Mg at 2.04 Å and 1 H at 2.07 Å", "spin_on_each_atom": {"HSE06": 0.091, "DD-PBE0": 0.091, "r²SCAN": 0.096, "PBEsol": 0.092, "PBEsol on the mesh": 0.091}, "spin_in_its_sphere_in_HSE06": {"s": 0.008, "p": 0.064}, "isotropic_a_MHz": {"HSE06": 19.7, "DD-PBE0": 19.6, "r²SCAN": 21.9, "PBEsol": 17.0, "PBEsol on the mesh": 16.0}, "core's_part_of_a_in_HSE06_MHz": -4.51, "axial_b_MHz": {"HSE06": 4.92, "DD-PBE0": 4.92, "r²SCAN": 5.23, "PBEsol": 4.76, "PBEsol on the mesh": 4.77}, "principal_values_in_HSE06_MHz": [29.5, 14.8, 14.8], "axis_of_b_in_HSE06": "0.65 0.61 -0.45", "quadrupole_coupling_eQVzz/h_MHz": {"HSE06": -0.7, "DD-PBE0": -0.71, "r²SCAN": -0.7, "PBEsol": -0.65, "PBEsol on the mesh": -0.64}, "η_in_HSE06": 0.65}, {"nucleus": "¹⁴N", "count": 1, "place_Å": "2.39 -1.38 0.22", "from_the_nearest_atom_with_the_most_spin_Å": 2.14, "neighbours": "4 Al at 1.87 to 1.92 Å and 1 H at 2.14 Å", "spin_on_each_atom": {"HSE06": 0.051, "DD-PBE0": 0.051, "r²SCAN": 0.051, "PBEsol": 0.051, "PBEsol on the mesh": 0.053}, "spin_in_its_sphere_in_HSE06": {"s": 0.004, "p": 0.035}, "isotropic_a_MHz": {"HSE06": 11.1, "DD-PBE0": 11.1, "r²SCAN": 12.4, "PBEsol": 9.8, "PBEsol on the mesh": 8.71}, "core's_part_of_a_in_HSE06_MHz": -2.49, "axial_b_MHz": {"HSE06": 2.89, "DD-PBE0": 2.89, "r²SCAN": 2.96, "PBEsol": 2.77, "PBEsol on the mesh": 2.88}, "principal_values_in_HSE06_MHz": [16.9, 8.26, 8.26], "axis_of_b_in_HSE06": "0.71 -0.41 0.58", "quadrupole_coupling_eQVzz/h_MHz": {"HSE06": -0.13, "DD-PBE0": -0.13, "r²SCAN": -0.13, "PBEsol": -0.12, "PBEsol on the mesh": -0.11}, "η_in_HSE06": 0.7}, {"nucleus": "²⁷Al", "count": 2, "place_Å": "-0.72 -1.37 -1.70", "from_the_nearest_atom_with_the_most_spin_Å": 1.97, "neighbours": "4 N at 1.87 to 1.92 Å and 1 H at 1.97 Å", "spin_on_each_atom": {"HSE06": 0.004, "DD-PBE0": 0.004, "r²SCAN": 0.003, "PBEsol": 0.008, "PBEsol on the mesh": 0.008}, "spin_in_its_sphere_in_HSE06": {"s": -0.002, "p": -0.003, "d": 0.007}, "isotropic_a_MHz": {"HSE06": -13.6, "DD-PBE0": -13.1, "r²SCAN": -10.9, "PBEsol": -2.34, "PBEsol on the mesh": -1.01}, "axial_b_MHz": {"HSE06": 1.4, "DD-PBE0": 1.4, "r²SCAN": 1.2, "PBEsol": 1.62, "PBEsol on the mesh": 1.63}, "principal_values_in_HSE06_MHz": [-15.1, -15.0, -10.8], "axis_of_b_in_HSE06": "0.86 0.42 0.28", "quadrupole_coupling_eQVzz/h_MHz": {"HSE06": -1.72, "DD-PBE0": -1.71, "r²SCAN": -1.62, "PBEsol": -1.53, "PBEsol on the mesh": -1.54}, "η_in_HSE06": 0.43}, {"nucleus": "¹⁴N", "count": 1, "place_Å": "-0.77 0.44 -2.31", "from_the_nearest_atom_with_the_most_spin_Å": 2.32, "neighbours": "4 Al at 1.89 to 1.92 Å", "spin_on_each_atom": {"HSE06": 0.052, "DD-PBE0": 0.053, "r²SCAN": 0.054, "PBEsol": 0.054, "PBEsol on the mesh": 0.055}, "spin_in_its_sphere_in_HSE06": {"s": 0.004, "p": 0.036}, "isotropic_a_MHz": {"HSE06": 8.8, "DD-PBE0": 8.73, "r²SCAN": 10.0, "PBEsol": 7.62, "PBEsol on the mesh": 6.77}, "core's_part_of_a_in_HSE06_MHz": -2.6, "axial_b_MHz": {"HSE06": 2.95, "DD-PBE0": 2.95, "r²SCAN": 3.06, "PBEsol": 2.84, "PBEsol on the mesh": 2.94}, "principal_values_in_HSE06_MHz": [14.7, 5.89, 5.83], "axis_of_b_in_HSE06": "0.69 -0.40 0.60", "quadrupole_coupling_eQVzz/h_MHz": {"HSE06": 0.04, "DD-PBE0": 0.04, "r²SCAN": 0.05, "PBEsol": 0.04, "PBEsol on the mesh": 0.04}}], "agreement_between_methods": {"about": "Each is against HSE06. The overlap is 1 − Σ|s − s′|/Σ(|s| + |s′|) over all atoms, and is 1 where their spins are the same. The counts and the mean are over the shells above that have a principal value of 5 MHz or more in HSE06, and the mean is of the changes' sizes, in the principal value whose axis lies nearest to that of HSE06's largest. DD-PBE0 has nearly HSE06's share of exact exchange in this host, so their agreement is little test.", "DD-PBE0": {"overlap_of_the_atoms'_spins": 1.0, "shells_with_the_same_sign_of_a": "7 of 7", "same_strongest_shell": true, "mean_change_in_the_largest_principal_value_percent": 1}, "r²SCAN": {"overlap_of_the_atoms'_spins": 0.98, "shells_with_the_same_sign_of_a": "7 of 7", "same_strongest_shell": true, "mean_change_in_the_largest_principal_value_percent": 9}, "PBEsol": {"overlap_of_the_atoms'_spins": 0.95, "shells_with_the_same_sign_of_a": "7 of 7", "same_strongest_shell": true, "mean_change_in_the_largest_principal_value_percent": 20}}, "host_crystal": {"space_group": "P6_3mc", "primitive_cell_Å": ["3.1071 0.0000 0.0000", "-1.5536 2.6908 0.0000", "0.0000 0.0000 4.9789"], "supercell_matrix": [[-4, 0, 0], [1, -2, 2], [2, 5, 0]], "nearest_image_Å": 12.4}, "run_times": ["a rough start in PBEsol or PBEsol+U, an HSE06 relaxation, and the couplings in HSE06 and then in the three other methods, and in PBEsol on a mesh, in VASP (161 atoms): 2,472 s on 16 vCPUs (Intel Xeon)."]}